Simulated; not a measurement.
{"formula": "Al4Sb3As", "space_group": "P-43m", "property": "a dopant's or impurity's charge states, levels and formation energy", "of": {"defect": "interstitial Cr"}, "series": ["Guests between the atoms in Al4Sb3As (P-43m)", "Cr between the atoms in different crystals"], "results": {"r²SCAN+rVV10": {"method": {"name": "r²SCAN+rVV10 supercell at one k-point, searched from several starting structures in PBEsol, corrected for its size, and set against HSE06's band edges, with the energies of the states that are stable or nearly so from a larger supercell of 96 atoms at four k-points", "program": "VASP 6.6.1 for the supercells and the alignment of the band edges, and our DFT code for the host's permittivities, gap in HSE06 and competing phases, with our own scripts for the search, the relaxations and the size correction", "known_error": "As it's run here, against 10 measured levels of interstitials (all in Si or Ge), this method was 0.08 eV off on average, or 7% of the gap (18% at worst), where guessing mid-gap is 27% off. Any that it didn't find in the gap (2) count as at its edge. That passed our mark. The tests of the method as it's run here weren't blind: the calculation, and our rules for which values count, were refined after results on those cases had been seen, though nothing was fitted to them. Formation energies were checked only for 8 interstitial 3d metals in Si, and were 0.43 eV (16%) from measured ones on average, and mostly too low.", "formation_energies": "They are VASP's, all raised by 0.03 eV, which is our DFT code's difference from it on single points at a charge of +1, each with its own elements. That is because VASP's PAW files here are lighter."}, "values": {"host_band_gap_in_HSE06_eV": 1.42, "stable_charges": [2, 1, 0], "further_charges_may_be_stable": true, "transition_levels": [{"charges": "+2/+1", "above_valence_band_eV": 0.24, "below_conduction_band_eV": 1.19}, {"charges": "+1/0", "above_valence_band_eV": null, "below_conduction_band_eV": null}], "formation_energy_with_fermi_level_at_valence_band_top_eV": {"+3": 0.81, "+2": 0.48, "+1": 0.72, "0": null}, "formation_energy_with_fermi_level_in_mid_gap_eV": 1.43, "growth_for_these_energies": {"favours_the_defect": "most", "chemical_potentials_from_elements_at_0_K_eV": {"Cr": -0.13}, "in_equilibrium_with": ["the phases into which the crystal would decompose, in its place", "solid CrSb from the Materials Project", "solid CrAl (structure by analogy)", "solid AlSb from the Materials Project"]}, "unpaired_electrons": {"+2": 4, "+1": 5}}, "bader_charges": {"method": "Bader's partition of r²SCAN+rVV10's density in our DFT code, on VASP's structures and spins, in units of e. They are usually much smaller than formal charges.", "by_the_cell's_charge": {"+2": {"guest": 0.8, "nearest_neighbours": [{"element": "Al", "count": 4, "mean_charge": 1.87, "in_the_perfect_crystal": 1.91}, {"element": "Sb", "count": 6, "mean_charge": -1.78, "in_the_perfect_crystal": -1.87}]}, "+1": {"guest": 0.66, "nearest_neighbours": [{"element": "Al", "count": 4, "mean_charge": 1.85, "in_the_perfect_crystal": 1.91}, {"element": "Sb", "count": 6, "mean_charge": -1.84, "in_the_perfect_crystal": -1.87}]}}}, "second_code": {"method": "Our DFT code repeated the stable states in r²SCAN+rVV10 as single points on VASP's structures and spins, with its own PAW files and its own energies of the elements. It then searched each for a lower electronic state, with the spin free and the atoms held. The structures, the band edges, any change in a larger supercell and any hydrogen-like estimate are taken from the first calculation, so those aren't checked.", "levels_above_valence_band": {"(+2/+1)": {"VASP_eV": 0.24, "dft_eV": 0.26, "difference_as_percent_of_the_gap": 1.4}}, "formation_energy_from_the_elements_in_mid_gap": {"VASP_eV": 1.27, "dft_eV": 1.3, "difference_as_percent": 2.2}, "search_by_charge": {"+2": "It found no state more than 0.05 eV lower.", "+1": "It found no state more than 0.05 eV lower."}}}, "HSE06": {"method": {"name": "HSE06 supercell at one k-point, with the atoms relaxed from where r²SCAN+rVV10 left them after a search in PBEsol, and corrected for its size, with r²SCAN+rVV10's changes of energy in a larger supercell of 96 atoms at four k-points", "program": "Our DFT code, after the semilocal runs in VASP 6.6.1, with our own scripts for the search, the relaxations and the size correction", "known_error": "As it's run here, against 9 measured levels of interstitials (all in Si or Ge), this method was 0.13 eV off on average, or 12% of the gap (28% at worst), where guessing mid-gap is 26% off. Any that it didn't find in the gap (2) count as at its edge. That missed our pass mark, since it lacked over a fifth of the levels. It gave no value for 1 more. The tests of the method as it's run here weren't blind: the calculation, and our rules for which values count, were refined after results on those cases had been seen, though nothing was fitted to them."}, "values": {"host_band_gap_eV": 1.42, "stable_charges": [2, 1, 0], "further_charges_may_be_stable": true, "transition_levels": [{"charges": "+2/+1", "above_valence_band_eV": 0.09, "below_conduction_band_eV": 1.33}, {"charges": "+1/0", "above_valence_band_eV": null, "below_conduction_band_eV": null}]}}, "DD-RSH-CAM": {"method": {"name": "DD-RSH-CAM supercell at one k-point, with the atoms relaxed from where r²SCAN+rVV10 left them after a search in PBEsol, and corrected for its size, with r²SCAN+rVV10's changes of energy in a larger supercell of 96 atoms at four k-points", "program": "Our DFT code, after the semilocal runs in VASP 6.6.1, with our own scripts for the search, the relaxations and the size correction", "known_error": "As it's run here, against 9 measured levels of interstitials (all in Si or Ge), this method was 0.23 eV off on average, or 20% of the gap (54% at worst), and mostly too high, where guessing mid-gap is 26% off. Any that it didn't find in the gap (2) count as at its edge. That missed our pass mark, since it lacked over a fifth of the levels. It gave no value for 1 more. The tests of the method as it's run here weren't blind: the calculation, and our rules for which values count, were refined after results on those cases had been seen, though nothing was fitted to them."}, "values": {"host_band_gap_eV": 1.47, "stable_charges": [2, 1, 0], "further_charges_may_be_stable": true, "transition_levels": [{"charges": "+2/+1", "above_valence_band_eV": 0.16, "below_conduction_band_eV": 1.31}, {"charges": "+1/0", "above_valence_band_eV": null, "below_conduction_band_eV": null}], "capture_of_a_carrier": {"check_of_the_relaxation_energy": {"method": "r²SCAN+rVV10 in VASP, on its own structures, corrected for each cell's size", "in_the_first_supercell_at_one_k_point_eV": 0.12, "in_96_atoms_with_four_k_points_eV": 0.09}, "charge_before": 2, "captures": "electron", "zero_phonon_line_eV": 1.31, "relaxation_energy_eV": 0.11, "mean_phonon_energy_meV": 30, "huang_rhys_factor": 3.7, "classical_barrier_to_nonradiative_capture_eV": 3.28, "emission_peak_if_radiative_eV": 1.2, "emission_width_at_300_K_eV": 0.19}}}}, "formation_energy_from_the_elements_in_mid_gap": {"about": "The guest comes from its element at 0 K, and any atom that it replaces returns to its own, so no compound limits their chemical potentials. The Fermi level is in the middle of HSE06's gap, and each method has its own lowest charge there. The elements have r²SCAN's structures and magnetic orders in each method, but for weak moments and moves worth under 0.05 eV, and any change that r²SCAN found in a larger supercell is added in each. Unless it's noted otherwise, the r²SCAN and rev-vdW-DF2 values are VASP's, shifted by our DFT code's difference from it on single points in r²SCAN. The HSE06 value comes from the same code and supercells as its levels, with no dispersion forces. The rev-vdW-DF2 value comes from single points in VASP on r²SCAN's structures and spins, at each charge within 0.5 eV of the lowest in r²SCAN. HSE06's and rev-vdW-DF2's formation energies haven't been checked against measurements.", "r²SCAN+rVV10": {"program": "VASP, shifted towards our DFT code", "charge": 1, "energy_eV": 1.3}, "HSE06": {"no_value": "It isn't settled in this method."}, "rev-vdW-DF2": {"program": "VASP, shifted towards our DFT code", "charge": 1, "energy_eV": 1.88}, "agreement": {"on_the_sign": "they agree", "spread_eV": 0.58, "spread_as_percent_of_the_mean_size": 36}}, "explaining_quantities": {"about": "These are for the first supercell, and the charges that came out stable, except those whose energy is only an estimate. Each functional relaxes from the last one's structure, and stops once it's predicted to gain under 8 meV more (16 in r²SCAN, after its first step), so distances may be a few hundredths of an Å off its own minimum, or still the last one's. One k-point can split bonds that should be equal, by as much as 6% for a soft centre in a narrow gap, and so a splitting of that size doesn't show a real distortion. A guest's move off its site may be false too. Orbitals are Kohn–Sham ones at the supercell's one k-point, which misses the band edges, and count from that functional's own valence-band top with no correction for the cell's charge, so they aren't transition levels. The nearest atoms needn't all be bonded.", "host_band_edges_on_r²SCAN+rVV10's_structure_with_the_mean_potentials_aligned": {"r²SCAN+rVV10": {"valence_band_top_eV": 0.0, "conduction_band_bottom_eV": 1.13}, "HSE06": {"valence_band_top_eV": -0.26, "conduction_band_bottom_eV": 1.17}}, "host_static_permittivity_in_r²SCAN_principal_values": [11.3, 11.3, 11.3], "r²SCAN+rVV10": {"moments_and_shares": "within VASP's atomic spheres", "by_charge": {"+2": {"no_atom_moved_in_this_functional": true, "nearest_atoms_Å": {"Al": [2.84, 2.84, 2.86, 2.86], "Sb": [2.94, 2.95, 2.96, 2.97, 3.06, 3.07]}, "largest_move_of_a_host_atom_Å": 0.15, "the_cell's_moment_μB": 4, "moment_on_the_guest_μB": 3.43, "highest_filled_orbital": {"eV": -0.02, "percent_on_the_guest": 57}, "lowest_empty_orbital": {"eV": 0.32, "percent_on_the_guest": 61}}, "+1": {"no_atom_moved_in_this_functional": true, "nearest_atoms_Å": {"Al": [2.8, 2.8, 2.82, 2.82], "Sb": [3.0, 3.01, 3.01, 3.01, 3.02, 3.03]}, "largest_move_of_a_host_atom_Å": 0.1, "the_cell's_moment_μB": 5, "moment_on_the_guest_μB": 3.7, "highest_filled_orbital": {"eV": 0.47, "percent_on_the_guest": 68}, "lowest_empty_orbital": {"eV": 1.32, "percent_on_the_guest": 14}}}}, "HSE06": {"moments_and_shares": "Hirshfeld's and Voronoi's, in our DFT code", "by_charge": {"+2": {"nearest_atoms_Å": {"Al": [2.83, 2.83, 2.86, 2.86], "Sb": [2.96, 2.96, 2.97, 2.97, 3.08, 3.09]}, "largest_move_of_a_host_atom_Å": 0.16, "the_cell's_moment_μB": 4, "moment_on_the_guest_μB": 3.81, "highest_filled_orbital": {"eV": -0.33, "percent_on_the_guest": 17}, "lowest_empty_orbital": {"eV": 0.81, "percent_on_the_guest": 44}}, "+1": {"nearest_atoms_Å": {"Al": [2.8, 2.8, 2.81, 2.81], "Sb": [3.03, 3.03, 3.03, 3.03, 3.03, 3.04]}, "largest_move_of_a_host_atom_Å": 0.1, "the_cell's_moment_μB": 5, "moment_on_the_guest_μB": 4.19, "highest_filled_orbital": {"eV": 0.18, "percent_on_the_guest": 36}, "lowest_empty_orbital": {"eV": 1.69, "percent_on_the_guest": 11}}}}, "DD-RSH-CAM": {"moments_and_shares": "Hirshfeld's and Voronoi's, in our DFT code", "by_charge": {"+2": {"nearest_atoms_Å": {"Al": [2.84, 2.84, 2.87, 2.87], "Sb": [2.97, 2.97, 2.98, 2.98, 3.09, 3.09]}, "largest_move_of_a_host_atom_Å": 0.17, "the_cell's_moment_μB": 4, "moment_on_the_guest_μB": 3.82, "highest_filled_orbital": {"eV": -0.52, "percent_on_the_guest": 5}, "lowest_empty_orbital": {"eV": 1.45, "percent_on_the_guest": 46}}, "+1": {"nearest_atoms_Å": {"Al": [2.8, 2.8, 2.81, 2.82], "Sb": [3.04, 3.04, 3.04, 3.04, 3.04, 3.05]}, "largest_move_of_a_host_atom_Å": 0.1, "the_cell's_moment_μB": 5, "moment_on_the_guest_μB": 4.3, "highest_filled_orbital": {"eV": -0.11, "percent_on_the_guest": 23}, "lowest_empty_orbital": {"eV": 1.76, "percent_on_the_guest": 10}}}}}, "structure": {"host": {"relaxed_in": "r²SCAN+rVV10", "relaxed_by": "our DFT code", "cell": {"a": 6.035}, "sites": [["Al", "4e", 0.2401, 0.2401, 0.2401], ["Sb", "3c", 0, 0.5, 0.5], ["As", "1a", 0, 0, 0]], "starting_structure": "an ordered model of a disordered alloy, made by putting other elements into a structure from the Materials Project or the Crystallography Open Database and relaxing it with the learned potential PET-OMat"}, "defect_in_r²SCAN+rVV10": {"supercell_vectors_Å": [[-6.035, -6.035, 6.035], [-6.035, 6.035, 6.035], [-6.035, 0.0, -12.07]], "the_16_nearest_atoms_from_the_guest_by_charge_Å": {"+2": [["Al", 1.68, 1.61, -1.62], ["Al", -1.68, 1.61, 1.62], ["Al", 1.7, -1.64, 1.61], ["Al", -1.71, -1.63, -1.61], ["Sb", -0.04, 0.0, -2.94], ["Sb", 0.03, 0.0, 2.94], ["Sb", 0.0, 2.96, 0.0], ["Sb", 0.0, -2.97, 0.0], ["Sb", 3.06, 0.0, -0.01], ["Sb", -3.07, 0.0, 0.01], ["Al", 1.56, -1.56, -4.43], ["Al", -1.57, -1.56, 4.43], ["Al", 1.6, 4.43, 1.57], ["Al", -1.61, 4.43, -1.57], ["Al", -1.62, 1.59, -4.43], ["Al", 1.62, 1.59, 4.44]], "+1": [["Al", 1.62, 1.61, -1.62], ["Al", -1.63, 1.61, 1.62], ["Al", 1.63, -1.63, 1.62], ["Al", -1.64, -1.63, -1.62], ["Sb", 0.0, 3.0, 0.0], ["Sb", -0.02, 0.0, -3.01], ["Sb", 0.01, 0.0, 3.01], ["Sb", 0.0, -3.01, 0.0], ["Sb", 3.02, 0.0, 0.0], ["Sb", -3.03, 0.0, 0.0], ["Al", 1.58, 4.45, 1.58], ["Al", -1.59, 4.45, -1.58], ["Al", 1.56, -1.57, -4.47], ["Al", 1.59, 1.58, 4.46], ["Al", -1.57, -1.57, 4.47], ["Al", -1.6, 1.58, -4.46]]}}}, "notes": {"on all the methods": ["Charges from +4 to −2 were calculated, in a supercell of 48 atoms whose images lie 10.5 Å apart. There, at one mean-value k-point, away from Γ, VASP relaxed 144 defect structures with PBEsol, and then, with r²SCAN+rVV10, the best at each charge that the defect held. A relaxation stops, often at its first step in the second functional, once it is predicted to gain under 4 meV more in the first or 8 meV in the second (16 after its first step), and that gain is counted. One that runs out of steps may have up to 50 meV left. The size correction (after Kumagai and Oba) uses a static permittivity of 11.3. Of the structures in PBEsol, 96 began from random places, at charges of +3, +2, +1 and 0. An earlier best structure at each such charge was also relaxed further in PBEsol, towards a tolerance of 0.2 meV. Where PBEsol left other forms near the best there, the lowest few were relaxed in r²SCAN+rVV10 too. That stage found no clearly lower state that is counted.", "Only its likeliest places and some random ones were calculated, so a lower one may have been missed.", "A guest that takes a host atom's site, and leaves that atom between the others, can count as this defect too, but the search often misses such forms. The values aren't compared with those of the two as separate defects, which may cost less.", "Only the nearest neighbours are listed, so longer bonds may be left out.", "Every value leaves out spin–orbit coupling, which in r²SCAN+rVV10 narrows the host's gap by 0.18 eV (16%).", "The host was relaxed with its symmetry kept. On a coarser k-mesh that both codes took, VASP's gap with the supercell's PAW files differs from our DFT code's in HSE06 by +0.018 eV (+1.3%), and in DD-RSH-CAM by +0.088 eV (+6.0%). The conduction-band bottom is set by our DFT code's gap, so depths below it from VASP's cells would change by as much against VASP's own.", "DD-RSH-CAM's share of exact exchange comes from the electronic permittivity in r²SCAN, and wasn't made self-consistent. Fitted to the screening in the random-phase approximation on r²SCAN's bands, its inverse range is 1.16 Å⁻¹.", "The search can still miss a lower structure. In 91 settled defects of a random sample, twelve further random starting structures at each charge that they held lowered the least energy at some Fermi level by over 0.1 eV in 11, in r²SCAN's first supercell. The median of those falls was 0.4 eV (17% of the gap), and the largest 1.9 eV. Counting unstable charges too, 27 of 424 states fell by over 0.1 eV. This record's search had one more round than was tested there, and how often that still misses a structure wasn't measured.", "To scale any error here, 0.1 eV is 7% of this crystal's gap in HSE06. The tests and other runs of ours that the methods' notes cite mostly used earlier builds of the programs."], "on r²SCAN+rVV10": ["Aligned by the mean electrostatic potential, HSE06's valence-band top lies 0.26 eV below r²SCAN+rVV10's, and its conduction-band bottom 0.04 eV above r²SCAN+rVV10's, whose gap is 1.13 eV with the supercell's settings. Unless it is said below, a deep level stays put while those edges move, so its depth changes by that edge's shift.", "With r²SCAN+rVV10, VASP also relaxed the states that are stable or nearly so in a larger supercell, of 96 atoms whose images lie 14.8 Å apart, and corrected them likewise. That changed their energies by +0.01 eV at +2, 0.00 eV at +1 and +0.12 eV at 0. In that cell they and the perfect crystal were last relaxed with four k-points in place of one, which by itself changed their energies by up to 0.01 eV, except that a state with a trapped or a widely spread carrier kept one, and takes that change from a state without it. The results include those changes, while the structures and the relaxation that follows a capture are the first cell's. Any other charge takes the change of the nearest one that was repeated. Counting from the valence-band top, the first cell alone gave (+2/+1) at 0.25 eV; (+1/0) not settled.", "The level (+1/0) isn't given: a further electron may well be held like the one before it, but this method can't show how deeply. It isn't known whether the defect can turn negative.", "At a charge of +2, with four unpaired electrons and 95% of the atoms' spin on one Cr, it has 4 Al at 2.85 Å and 6 Sb at 2.94 to 3.07 Å. At a charge of +1, with five unpaired electrons and 97% of the atoms' spin on one Cr, it has 4 Al at 2.81 Å and 6 Sb at 3.01 Å.", "These energies put the crystal 26 meV per atom above its competing phases of other formulas, which is within the functional's error, so it is taken as level with them, which narrows the chemical potentials' range or fixes them. From its element at 0 K, whatever else that would form, it costs 0.13 eV less.", "By the forces that set off that motion, the phonons' mean energy is 26 meV, and so the Huang–Rhys factor is 4.5. That makes the band 0.13 eV wide at half its height in the cold, and 0.19 eV at 300 K. The two states' parabolas cross 2.4 eV up, which is the classical barrier to capture without light. Any error in HSE06's gap passes into these energies. Stiff modes rule the phonons' mean energy, so the Huang–Rhys factor is a lower bound. This isn't the light of a transition within Cr's own d or f shells, which wasn't calculated. In our tests of an earlier version of this method in GaN, emission peaks were 0.15 to 0.9 eV too low, or 4 to 26% of its gap.", "Where Cr has a partly filled d or f shell, its levels are less sure, since r²SCAN misplaces such a shell. That near the valence-band top, and at so high a charge, (+2/+1) may not lie in the gap at all, given the error of the correction for the cell's size.", "These further numbers aren't settled. By r²SCAN+rVV10's own states, at +4, +3, +2, +1, 0, −1 and −2, (+1/0) lies 0.33 eV inside the conduction band. A carrier in a wide orbital is counted from its band edge there, and moves with it from r²SCAN to HSE06. The energy of so spread an electron depends on the cell. At its one k-point, the perfect crystal's lowest empty level lies 0.52 eV above the conduction-band bottom.", "These numbers aren't settled, and are only for information. With the Fermi level at the valence-band top, the formation energy came out at 2.12 eV or less at a charge of 0. A bound isn't a run's energy, but that of the next charge with a weakly bound carrier added.", "With the Fermi level at the valence-band top, the formation energy is 4.33 eV at a charge of −1. By these runs that charge is never stable, and in a larger cell the defect may not keep it.", "No formation energy is given at a charge of +4, where the spin that lay lowest in PBEsol had some of its charge in a band, so that the one that was kept may be an excited state.", "At a charge of +3, where it isn't stable, the last carriers may be the band's own, which only so small a cell holds near the defect. The size correction reaches 1.7 eV in the first supercell, so the energy at a charge of +3 is less sure. The level (+2/+1) lies inside r²SCAN's own valence band, and would leave the gap if it moved with that edge to HSE06's.", "The chemical potentials rest on energies at 0 K in r²SCAN+rVV10, by our DFT code, of the elements, the host and any competing phases, each relaxed within its symmetry and searched for lower magnetic states in small cells. Those phases were picked from lists of known and predicted crystals by earlier calculations and learned potentials' estimates, so one may have been missed. Unmeasured cells that seem to be only the host with a little of the guest weren't counted.", "The potentials depend on a compound of which our lists have no measured structure. If it isn't really so stable, the defect would usually cost less."], "on HSE06": ["Our DFT code then relaxed the perfect cell and seven of the defect's structures in HSE06, on the same lattice but without dispersion forces. The perfect cell's atoms moved by up to 0.01 Å, which gained 0.00 eV, and the defect's structures were given the same moves beforehand. The valence-band top and the gap of 1.42 eV are HSE06's by our DFT code for the crystal's own cell, whose atoms were relaxed likewise, but on a k-mesh and with its symmetry kept. That hardly changed the gap.", "At each structure's end our DFT code searched for a lower electronic state, with the net spin free. The atoms were held in that search, so it can miss a state that is lower only once they have moved. At a charge of +4 it found a state 2.72 eV lower, with a net moment of 4.0 μB, which isn't counted, since a carrier is in a band or a wide orbital there, which gains too much by exchange with itself in so small a cell. At a charge of 0 the state that counts is that search's, with six unpaired electrons, and lies 0.14 eV below the state with four unpaired electrons from which the search began, which is part of its gain on relaxing. At a charge of −1 the state that counts is that search's, with five unpaired electrons, and lies 0.15 eV below the state with three unpaired electrons from which the search began, which is part of its gain on relaxing.", "With r²SCAN+rVV10, VASP also relaxed the states that are stable or nearly so in a larger supercell, of 96 atoms whose images lie 14.8 Å apart, and corrected them likewise. That changed their energies by +0.01 eV at +2, 0.00 eV at +1 and +0.12 eV at 0. In that cell they and the perfect crystal were last relaxed with four k-points in place of one, which by itself changed their energies by up to 0.01 eV, except that a state with a trapped or a widely spread carrier kept one, and takes that change from a state without it. HSE06 wasn't run in that cell, and its energies at those charges are given the same changes. Any other charge takes the change of the nearest one that was repeated.", "As the Fermi level rises through the gap, the defect's charge goes from +2 to +1, then 0. (+2/+1) lies 0.09 eV above the valence-band top and 1.33 eV below the conduction-band bottom. (+1/0) isn't settled: at a charge of 0, a further electron may well be held like the one before it, but this method can't show by how much. It isn't known whether the defect can turn negative.", "Counting from the valence-band top, the study from r²SCAN+rVV10's energies, in the same gap, has (+2/+1) at 0.24 eV; (+1/0) not settled.", "At a charge of +2, with four unpaired electrons and 92% of the atoms' spin on one Cr, it has 4 Al at 2.83 to 2.86 Å and 6 Sb at 2.96 to 3.09 Å. At a charge of +1, with five unpaired electrons and 84% of the atoms' spin on one Cr, it has 4 Al at 2.80 Å and 6 Sb at 3.03 Å.", "The defect's own relaxation in HSE06 gained 0.05 eV at +4, 0.00 eV at +3, 0.01 eV at +2, 0.01 eV at +1, 0.15 eV at 0 and 0.17 eV at −1.", "Where Cr has a partly filled d or f shell, its levels are less sure, since its starting structures and spins come from semilocal functionals, and a hybrid too can misplace such a shell. That near the valence-band top, and at so high a charge, (+2/+1) may not lie in the gap at all, given the error of the correction for the cell's size.", "These further numbers aren't settled. By HSE06's own states, at +4, +3, +2, +1, 0 and −1, (+1/0) lies 0.14 eV inside the conduction band. The energy of so spread an electron depends on the cell. At its one k-point, the perfect crystal's lowest empty level lies 0.56 eV above the conduction-band bottom, and the electron gains up to 0.10 eV by exchange with itself."], "on DD-RSH-CAM": ["Our DFT code then relaxed the perfect cell and seven of the defect's structures in DD-RSH-CAM, on the same lattice but without dispersion forces. The perfect cell's atoms hardly moved. The valence-band top and the gap of 1.47 eV are DD-RSH-CAM's by our DFT code for the crystal's own cell, whose atoms were relaxed likewise, but on a k-mesh and with its symmetry kept. That hardly changed the gap. DD-RSH-CAM's share of exact exchange falls from 100% at short range to 10% at long range, which is the inverse of the crystal's electronic permittivity, and is half way between at 0.4 Å.", "At each structure's end our DFT code searched for a lower electronic state, with the net spin free. The atoms were held in that search, so it can miss a state that is lower only once they have moved. At a charge of 0 the state that counts is that search's, with six unpaired electrons, and lies 0.13 eV below the state with four unpaired electrons from which the search began, which is part of its gain on relaxing. At a charge of −1 the state that counts is that search's, with five unpaired electrons, and lies 0.14 eV below the state with three unpaired electrons from which the search began, which is part of its gain on relaxing.", "With r²SCAN+rVV10, VASP also relaxed the states that are stable or nearly so in a larger supercell, of 96 atoms whose images lie 14.8 Å apart, and corrected them likewise. That changed their energies by +0.01 eV at +2, 0.00 eV at +1 and +0.12 eV at 0. In that cell they and the perfect crystal were last relaxed with four k-points in place of one, which by itself changed their energies by up to 0.01 eV, except that a state with a trapped or a widely spread carrier kept one, and takes that change from a state without it. DD-RSH-CAM wasn't run in that cell, and its energies at those charges are given the same changes. Any other charge takes the change of the nearest one that was repeated.", "As the Fermi level rises through the gap, the defect's charge goes from +2 to +1, then 0. (+2/+1) lies 0.16 eV above the valence-band top and 1.31 eV below the conduction-band bottom. (+1/0) isn't settled: at a charge of 0, a further electron may well be held like the one before it, but this method can't show by how much. It isn't known whether the defect can turn negative.", "Counting from the valence-band top, the study from r²SCAN+rVV10's energies, in HSE06's gap of 1.4 eV, has (+2/+1) at 0.24 eV; (+1/0) not settled.", "At a charge of +2, with four unpaired electrons and 94% of the atoms' spin on one Cr, it has 4 Al at 2.84 to 2.87 Å and 6 Sb at 2.97 to 3.09 Å. At a charge of +1, with five unpaired electrons and 86% of the atoms' spin on one Cr, it has 4 Al at 2.81 Å and 6 Sb at 3.04 Å.", "In DD-RSH-CAM some of the charge is in a band at a charge of +4, so that state is left out.", "The defect's own relaxation in DD-RSH-CAM gained 0.02 eV at +3, 0.02 eV at +2, 0.01 eV at +1, 0.14 eV at 0 and 0.17 eV at −1.", "At a charge of +2 the defect can capture an electron from the conduction-band bottom, which frees 1.31 eV. The atoms then move, by 2.2 amu^½ Å in mass-weighted distance, and give 0.11 eV to phonons, so the emission peaks at 1.20 eV. Of that relaxation, 0.02 eV is the correction for the cell's size, mostly for the ions' polarisation beyond it. The motion and its forces are only those within the cell. By the forces that set off that motion, the phonons' mean energy is 30 meV, and so the Huang–Rhys factor is 3.7. That makes the band 0.13 eV wide at half its height in the cold, and 0.19 eV at 300 K. The two states' parabolas cross 3.3 eV up, which is the classical barrier to capture without light. Any error in DD-RSH-CAM's gap passes into these energies. Stiff modes rule the phonons' mean energy, so the Huang–Rhys factor is a lower bound. This isn't the light of a transition within Cr's own d or f shells, which wasn't calculated. This hybrid's light, as it's calculated here, wasn't checked against measurement.", "Where Cr has a partly filled d or f shell, its levels are less sure, since its starting structures and spins come from semilocal functionals, and a hybrid too can misplace such a shell. That near the valence-band top, and at so high a charge, (+2/+1) may not lie in the gap at all, given the error of the correction for the cell's size.", "These further numbers aren't settled. By DD-RSH-CAM's own states, at +4, +3, +2, +1, 0 and −1, (+1/0) lies 0.09 eV inside the conduction band. The energy of so spread an electron depends on the cell. At its one k-point, the perfect crystal's lowest empty level lies 0.55 eV above the conduction-band bottom, and the electron gains up to 0.17 eV by exchange with itself."]}, "run_times": ["HSE06 single point, with a search for lower states, in our DFT code (48 atoms): 426 s on 8 vCPUs (Intel Xeon).", "HSE06 relaxation, with a search for lower states, in our DFT code, 8 runs (48 to 49 atoms): 171 to 2,069 s each on 8 vCPUs (AMD EPYC, Intel Xeon).", "HSE06 band edges of the host in our DFT code, 2 runs (8 atoms): 25 to 30 s each on 16 vCPUs (Intel Xeon).", "HSE06 relaxation of the host's own cell in our DFT code (8 atoms): 12 s on 8 vCPUs (Intel Xeon).", "DD-RSH-CAM single point, with a search for lower states, in our DFT code, 2 runs (48 to 49 atoms): 364 to 646 s each on 8 vCPUs (Intel Xeon).", "DD-RSH-CAM relaxation, with a search for lower states, in our DFT code, 8 runs (48 to 49 atoms): 224 to 2,225 s each on 8 vCPUs (AMD EPYC, Intel Xeon).", "DD-RSH-CAM band edges of the host in our DFT code, 2 runs (8 atoms): 16 to 66 s each on 16 vCPUs (AMD EPYC, Intel Xeon).", "DD-RSH-CAM relaxation of the host's own cell in our DFT code (8 atoms): 22 s on 8 vCPUs (Intel Xeon).", "HSE06 single point of a reference in our DFT code (2 atoms): 29 s on 8 vCPUs (AMD EPYC).", "r²SCAN+rVV10 single point, with a search for lower states, in our DFT code, 3 runs (48 to 49 atoms): 55 to 129 s each on 8 vCPUs (AMD EPYC, Intel Xeon).", "r²SCAN+rVV10 single point of a reference in our DFT code (2 atoms): 6 s on 8 vCPUs (AMD EPYC)."]}